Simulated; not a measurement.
{"formula": "SeO2", "space_group": "P2_12_12_1", "property": "infrared spectrum", "method": {"name": "r²SCAN+rVV10, from the harmonic vibrations at Γ and the Born charges, with the response to a field in r²SCAN", "program": "dft", "known_error": "In our tests of r²SCAN on 200 measured infrared and Raman lines of 41 crystals, half of the frequencies were within 1.6% and nine in ten within 7%, soft ones worst, but no intensity was compared with a measurement."}, "notes": ["By symmetry, the optical modes are 9A, seen in Raman spectra alone; and 8B1 + 8B2 + 8B3, seen in both Raman and infrared spectra.", "Only a few kinds of bond are examined in naming a mode's motion, so it may also stretch others.", "The lines are at their harmonic, transverse frequencies. Stability away from Γ wasn't calculated. Intensities are areas, averaged over directions and for a mole of the formula as it's written. A relative one has the largest as 100, and is null where symmetry forbids the line. Brackets give the direction of the field that is absorbed. Only the main shares of the kinetic energy are given.", "The remaining notes are on the crystal's structure and ground state.", "The gap in r²SCAN+rVV10 is typically 20 to 30% too narrow, by our tests."], "caution": "Some of these results are doubtful; see the notes after them.", "structure": {"cell": {"a": 4.285, "b": 4.993, "c": 8.026}, "sites": [["Se", "4a", 0.1718, 0.0676, 0.4024], ["O", "4a", 0.1959, 0.1971, 0.2174], ["O", "4a", 0.2203, 0.6386, 0.0334]], "relaxed_in": "r²SCAN+rVV10", "starting_structure": "a calculated one from the Alexandria database"}, "values": {"infrared_active_lines": 24, "strongest_line_cm-1": 531, "its_intensity_km_per_mol": 486, "total_intensity_km_per_mol": 2272, "highest_polar_longitudinal_frequency_cm-1": 975, "lines": [{"frequency_cm-1": 48, "symmetry": "A", "relative_intensity": null, "raman_active": true, "kinetic_energy": "Se 79%, O 21%"}, {"frequency_cm-1": 79, "symmetry": "B1 (∥ c)", "relative_intensity": 5, "raman_active": true, "kinetic_energy": "Se 72%, O 28%"}, {"frequency_cm-1": 112, "symmetry": "B2 (∥ b)", "relative_intensity": 0, "raman_active": true, "kinetic_energy": "O 56%, Se 44%"}, {"frequency_cm-1": 112, "symmetry": "A", "relative_intensity": null, "raman_active": true, "kinetic_energy": "O 51%, Se 49%"}, {"frequency_cm-1": 130, "symmetry": "A", "relative_intensity": null, "raman_active": true, "kinetic_energy": "O 84%, Se 16%"}, {"frequency_cm-1": 138, "symmetry": "B3 (∥ a)", "relative_intensity": 3, "raman_active": true, "kinetic_energy": "O 92%"}, {"frequency_cm-1": 143, "symmetry": "B1 (∥ c)", "relative_intensity": 0, "raman_active": true, "kinetic_energy": "O 74%, Se 26%"}, {"frequency_cm-1": 156, "symmetry": "B3 (∥ a)", "relative_intensity": 0, "raman_active": true, "kinetic_energy": "Se 68%, O 32%"}, {"frequency_cm-1": 169, "symmetry": "B2 (∥ b)", "relative_intensity": 7, "raman_active": true, "kinetic_energy": "O 64%, Se 36%"}, {"frequency_cm-1": 194, "symmetry": "B1 (∥ c)", "relative_intensity": 0, "raman_active": true, "kinetic_energy": "O 64%, Se 36%"}, {"frequency_cm-1": 201, "symmetry": "A", "relative_intensity": null, "raman_active": true, "kinetic_energy": "Se 74%, O 26%"}, {"frequency_cm-1": 202, "symmetry": "B3 (∥ a)", "relative_intensity": 14, "raman_active": true, "kinetic_energy": "Se 73%, O 27%"}, {"frequency_cm-1": 204, "symmetry": "B2 (∥ b)", "relative_intensity": 0, "raman_active": true, "kinetic_energy": "O 52%, Se 48%"}, {"frequency_cm-1": 287, "symmetry": "B2 (∥ b)", "relative_intensity": 2, "raman_active": true, "kinetic_energy": "O 59%, Se 41%"}, {"frequency_cm-1": 289, "symmetry": "A", "relative_intensity": null, "raman_active": true, "kinetic_energy": "O 80%, Se 20%"}, {"frequency_cm-1": 294, "symmetry": "B1 (∥ c)", "relative_intensity": 5, "raman_active": true, "kinetic_energy": "O 50%, Se 50%"}, {"frequency_cm-1": 304, "symmetry": "B3 (∥ a)", "relative_intensity": 29, "raman_active": true, "kinetic_energy": "O 88%"}, {"frequency_cm-1": 327, "symmetry": "A", "relative_intensity": null, "raman_active": true, "kinetic_energy": "O 87%"}, {"frequency_cm-1": 340, "symmetry": "B3 (∥ a)", "relative_intensity": 5, "raman_active": true, "kinetic_energy": "O 82%, Se 18%"}, {"frequency_cm-1": 360, "symmetry": "B2 (∥ b)", "relative_intensity": 16, "raman_active": true, "kinetic_energy": "O 79%, Se 21%"}, {"frequency_cm-1": 392, "symmetry": "B1 (∥ c)", "relative_intensity": 3, "raman_active": true, "kinetic_energy": "O 91%"}, {"frequency_cm-1": 458, "symmetry": "A", "relative_intensity": null, "raman_active": true, "kinetic_energy": "O 71%, Se 29%", "motion": "stretches Se–O"}, {"frequency_cm-1": 461, "symmetry": "B3 (∥ a)", "relative_intensity": 37, "raman_active": true, "kinetic_energy": "O 69%, Se 31%", "motion": "stretches Se–O"}, {"frequency_cm-1": 509, "symmetry": "B1 (∥ c)", "relative_intensity": 94, "raman_active": true, "kinetic_energy": "O 86%", "motion": "stretches Se–O"}, {"frequency_cm-1": 515, "symmetry": "A", "relative_intensity": null, "raman_active": true, "kinetic_energy": "O 97%", "motion": "stretches Se–O"}, {"frequency_cm-1": 531, "symmetry": "B3 (∥ a)", "relative_intensity": 100, "raman_active": true, "kinetic_energy": "O 97%", "motion": "stretches Se–O"}, {"frequency_cm-1": 570, "symmetry": "B2 (∥ b)", "relative_intensity": 16, "raman_active": true, "kinetic_energy": "O 87%", "motion": "stretches Se–O"}, {"frequency_cm-1": 659, "symmetry": "B1 (∥ c)", "relative_intensity": 51, "raman_active": true, "kinetic_energy": "O 93%", "motion": "stretches Se–O"}, {"frequency_cm-1": 703, "symmetry": "B2 (∥ b)", "relative_intensity": 6, "raman_active": true, "kinetic_energy": "O 92%", "motion": "stretches Se–O"}, {"frequency_cm-1": 891, "symmetry": "A", "relative_intensity": null, "raman_active": true, "kinetic_energy": "O 83%, Se 17%", "motion": "stretches Se–O"}, {"frequency_cm-1": 912, "symmetry": "B2 (∥ b)", "relative_intensity": 13, "raman_active": true, "kinetic_energy": "O 83%, Se 17%", "motion": "stretches Se–O"}, {"frequency_cm-1": 914, "symmetry": "B1 (∥ c)", "relative_intensity": 62, "raman_active": true, "kinetic_energy": "O 86%", "motion": "stretches Se–O"}, {"frequency_cm-1": 969, "symmetry": "B3 (∥ a)", "relative_intensity": 0, "raman_active": true, "kinetic_energy": "O 84%, Se 16%", "motion": "stretches Se–O"}]}, "ground_state": {"method": "r²SCAN+rVV10", "program": "dft", "energy_above_hull_meV_per_atom": 20, "magnetic_order": "none"}, "notes_on_the_results": {"notes": ["The second strongest line, at 509 cm⁻¹, is 94% as strong as the strongest, so a small error could make them change places.", "The Born charges, as means over directions and each element's atoms, are 3.55 for Se and −1.78 for O. A line's dipole needn't follow from the mean Born charges, since their principal values run from 2.12 to 4.51 for Se and from −3.88 to −0.55 for O.", "The remaining notes are on the crystal's structure and ground state.", "The crystal lies 20 meV per atom above another structure of this formula, a measured one (COD 9008418) in space group P4_2/mbc."]}, "run_times": {"this_property": ["r²SCAN+rVV10 finite-difference Γ-point phonons with their ground state (12 atoms, 72 k-points): 56 s on 16 vCPUs (AMD EPYC).", "r²SCAN DFPT permittivity and Born charges with their ground state (12 atoms, 72 k-points, further k-points of its own for the field's response): 11 s on 16 vCPUs (AMD EPYC).", "Together these used 18 vCPU-minutes."]}}